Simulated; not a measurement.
{"formula": "CoIrPt", "space_group": "I4mm", "property": "Bader charges", "method": {"name": "r²SCAN, with Bader's analysis of the density", "program": "our DFT code", "known_error": "In our tests on over 100 crystals, our DFT code's and VASP's mean charges of an element differed by 0.01 e in the median, and by about 0.3 e at most, in perchlorates, where our DFT code's match a calculation with all the electrons."}, "notes": ["A Bader charge is not an oxidation state: in a salt it's usually smaller, and in an alloy it also counts how the atoms share the space.", "Our own script averages the atoms' charges, and gives any maximum of the density on a bond between two like atoms of a non-metal or metalloid to those atoms.", "Electrons between the atoms, as in an electride, count as an atom's unless the density has a maximum there.", "The values leave out spin–orbit coupling.", "The remaining notes are on the crystal's structure and ground state.", "r²SCAN puts the magnetic metals Cr, Fe and Co too low in energy beside many of their compounds, so one that has been made can seem unstable, most of all where that element is among its competing phases.", "r²SCAN can give a metal moments that are too large, or that the real one lacks, and can choose the wrong order."], "structure": {"cell": {"a": 2.699, "c": 11.178}, "sites": [["Co", "2a", 0, 0, 0], ["Ir", "2a", 0, 0, 0.3465], ["Pt", "2a", 0, 0, 0.665]], "relaxed_in": "r²SCAN", "starting_structure": "a calculated one from the Alexandria database"}, "values": {"mean_charges_e": {"Co": 0.54, "Ir": -0.21, "Pt": -0.33}, "mean_basin_volumes_Å3": {"Co": 9.6, "Ir": 15.3, "Pt": 15.8}}, "ground_state": {"method": "r²SCAN", "program": "our DFT code", "energy_above_hull_meV_per_atom": 103, "magnetic_order": "antiferromagnetic"}, "run_times": {"this_property": ["Our DFT code, r²SCAN single point with Bader charges (6 atoms, 2,700 k-points, spin-polarised): 29 s on 16 vCPUs (AMD EPYC)."]}}